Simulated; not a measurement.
{"formula": "Ag4Au5Sn", "space_group": "P4/mmm", "property": "relaxed structure and formation energy", "method": {"name": "r²SCAN", "program": "dft", "known_error": "On alloys and other crystals with few anions or none in our tests, it missed measured formation enthalpies by 0.05 eV per atom and volumes by 1.5% on average. Its competing phases and elements may have used any of our builds. Put on one zero, their energies agreed within 0.13 meV per atom in nine of ten, but about one magnetic run in fifty ended in another state."}, "notes": ["A learned potential took the relaxation's first steps, and DFT finished it. No distortion of lower symmetry was looked for, except any that an order of spins or orbitals brings, so the crystal may be unstable against one.", "The values with spin–orbit coupling rest on a further run, with no atom moved. All the others leave it out.", "The hull is built from a list of measured and predicted phases of these elements, in the same method. Most of those were relaxed by a learned potential and then loosely by DFT, which in a few left the potential's cell as it was.", "In our tests the cohesive energies of 22 transition metals missed by 0.4 eV per atom on average, and a compound carries its elements' errors in proportion.", "The states at the Fermi level are averaged over about 0.1 eV.", "A label such as Ag1 counts that element's sites, in the structure's order.", "The formation energy is relative to fcc Ag, fcc Au and grey Sn.", "Our list of phases has no other structure of this formula, so none was compared.", "r²SCAN puts grey tin, the reference for Sn, about 0.1 eV per atom too far below white tin, the metal (against the real difference in Mehl et al., arXiv:2010.07168). So a metal's formation energy can be about 0.1 eV too high for each Sn atom, as our fit to measured intermetallics also finds, with a wide scatter. That changes its energy above the hull only where elemental Sn is a competing phase."], "caution": "Some of these results are doubtful; see the notes after them.", "structure": {"cell": {"a": 3.552, "c": 14.538}, "sites": [["Ag", "2g", 0, 0, 0.098], ["Ag", "2g", 0, 0, 0.2934], ["Au", "1c", 0.5, 0.5, 0], ["Au", "2h", 0.5, 0.5, 0.195], ["Au", "2h", 0.5, 0.5, 0.3922], ["Sn", "1b", 0, 0, 0.5]], "relaxed_in": "r²SCAN", "before_relaxation": {"source": "a calculated one from the Alexandria database", "space_group": "P4/mmm", "cell": {"a": 3.557, "c": 14.867}, "sites": [["Ag", "2g", 0, 0, 0.0977], ["Ag", "2g", 0, 0, 0.2928], ["Au", "1c", 0.5, 0.5, 0], ["Au", "2h", 0.5, 0.5, 0.1945], ["Au", "2h", 0.5, 0.5, 0.3914], ["Sn", "1b", 0, 0, 0.5]]}}, "values": {"formation_energy_eV_per_atom": -0.031, "energy_above_hull_meV_per_atom": 58, "cohesive_energy_eV_per_atom": 3.22, "band_gap_eV": 0.0, "states_at_fermi_level_per_eV_per_atom": 0.28, "unenhanced_sommerfeld_coefficient_mJ_per_K2_per_mol_of_atoms": 0.65, "density_g_per_cm3": 13.9, "volume_Å3_per_atom": 18.34, "magnetic_order": "none", "formation_energy_with_spin_orbit_eV_per_atom": -0.023, "band_gap_with_spin_orbit_eV": 0.0, "states_at_fermi_level_with_spin_orbit_per_eV_per_atom": 0.28, "dimensions_of_bonding": 3, "is_polar": false, "nearest_neighbours_Å": {"Au–Au": 2.83, "Ag–Ag": 2.84, "Au–Sn": 2.96}, "neighbours": {"Ag1": "2 Ag at 2.84 and 2.85 Å and 8 Au (4 at 2.88 and 4 at 2.89 Å)", "Ag2": "1 Ag at 2.84 Å, 8 Au at 2.89 Å and 1 Sn at 3.00 Å", "Au1": "2 Au at 2.83 Å and 8 Ag at 2.89 Å", "Au2": "2 Au at 2.83 and 2.87 Å and 8 Ag (4 at 2.88 and 4 at 2.89 Å)", "Au3": "2 Au at 2.87 and 3.13 Å, 4 Ag at 2.89 Å and 4 Sn at 2.96 Å", "Sn": "8 Au at 2.96 Å and 2 Ag at 3.00 Å"}, "shortest_distances_of_other_pairs_Å": {"Sn–Sn": 3.55}, "lowest_mixture_of_other_formulas": [{"formula": "AgAu", "space_group": "P4/mmm", "share_of_atoms": 0.8, "formation_energy_eV_per_atom": -0.079, "structure_is_by_analogy": true}, {"formula": "AuSn", "space_group": "P6_3/mmc", "share_of_atoms": 0.2, "formation_energy_eV_per_atom": -0.13, "structure_is_from": "the Materials Project"}], "energy_above_that_mixture_meV_per_atom": 58}, "notes_on_the_results": {"notes": ["In a separate calculation of its elastic constants at 0 K, a strain lowered the structure's energy, so it came out mechanically unstable. These values are for it undistorted.", "No lower state came from starting with parallel spins."]}, "run_times": {"relaxation_and_ground_state": ["The learned potential PET-MAD, first guess at the structure, which DFT may not use (10 atoms): 15 s on 4 vCPUs (Intel Xeon).", "r²SCAN single point, 5 runs (10 atoms): from 9 s (196 k-points, light settings) to 20 s (196 k-points, spin-polarised, light settings) on 4 vCPUs (AMD EPYC), summing to 77 s.", "r²SCAN relaxation (10 atoms, 256 k-points, 4 steps): 9 s on 16 vCPUs (AMD EPYC).", "r²SCAN single point with band energies (10 atoms, 256 k-points, bands at 141 k-points): 9 s on 16 vCPUs (AMD EPYC).", "r²SCAN single point with density of states (10 atoms, 98 k-points, 784-point k-mesh for the density of states): 19 s on 4 vCPUs (AMD EPYC).", "r²SCAN+SOC single point with density of states (10 atoms, 98 k-points, 784-point k-mesh for the density of states): 24 s on 16 vCPUs (AMD EPYC).", "Together these used 19 vCPU-minutes."]}}